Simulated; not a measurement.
{"formula": "Mn2Pu3N6", "space_group": "I4/mmm", "property": "Bader charges", "method": {"name": "r²SCAN, with Bader's analysis of the density", "program": "our DFT code", "known_error": "In our tests on over 100 crystals, our DFT code's and VASP's mean charges of an element differed by 0.01 e in the median, and by about 0.3 e at most, in perchlorates, where our DFT code's match a calculation with all the electrons."}, "notes": ["Sites are numbered by element in the order of the structure's list, and are given only where an element's atoms differ by 0.05 e or more.", "A Bader charge is not an oxidation state: in a salt it's usually smaller, and in an alloy it also counts how the atoms share the space.", "Our own script averages the atoms' charges, and gives any maximum of the density on a bond between two like atoms of a non-metal or metalloid to those atoms.", "Electrons between the atoms, as in an electride, count as an atom's unless the density has a maximum there.", "The values leave out spin–orbit coupling.", "The remaining notes are on the crystal's structure and ground state.", "A partly filled 5f shell has several states in r²SCAN, and a calculation can end in one that is up to 0.1 eV per atom above the lowest, with another gap and another ranking of the magnetic orders. In our tests, r²SCAN's volumes for metals with moments on plutonium ran from 6% too small to 10% too large.", "The ground state's moments on plutonium are the spins alone, without the orbital moments that spin–orbit coupling brings. The real moments on plutonium, and their order, may be quite different, and in many such metals they vanish.", "DFT can miss strong correlation in the 5f bands of plutonium, so the real states at the Fermi level may be quite different.", "r²SCAN can give a metal moments that are too large, or that the real one lacks, and can choose the wrong order."], "structure": {"cell": {"a": 3.763, "c": 18.786}, "sites": [["Mn", "4e", 0, 0, 0.3989], ["Pu", "2a", 0, 0, 0], ["Pu", "4e", 0, 0, 0.1787], ["N", "4e", 0, 0, 0.3001], ["N", "8g", 0, 0.5, 0.0839]], "relaxed_in": "r²SCAN", "starting_structure": "a calculated one from the Alexandria database"}, "values": {"mean_charges_e": {"Mn": 1.48, "Pu": 1.98, "N": -1.48}, "charges_of_unlike_sites_e": {"Pu1": 2.02, "Pu2": 1.96}, "mean_basin_volumes_Å3": {"Mn": 7.9, "Pu": 16.4, "N": 11.3}}, "ground_state": {"method": "r²SCAN", "program": "our DFT code", "energy_above_hull_meV_per_atom": 0, "magnetic_order": "ferrimagnetic"}, "run_times": {"this_property": ["Our DFT code, r²SCAN single point with Bader charges (11 atoms, 675 k-points, spin-polarised): 38 s on 16 vCPUs (Intel Xeon)."]}}